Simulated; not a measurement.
{"formula": "Ti3AlC2", "space_group": "P6_3/mmc", "property": "the elastic constants, and the bulk, shear and Young's moduli", "method": {"name": "small strains, starting from the crystal as relaxed in BEEF-vdW", "program": "VASP 6.6.1", "run_in": "BEEF-vdW", "as_run": ["VASP strained the relaxed crystal, in BEEF-vdW."], "in_general": "The cell is strained slightly along each independent direction, its atoms are relaxed, and the elastic constants are read from the stresses, in the ground state's own method and magnetic order. The moduli are Hill's means for a dense polycrystal at 0 K. They say how a perfect crystal gives at first, and nothing of when it yields or breaks. Our DFT code, VASP or ABINIT gives the forces and stresses, and our own scripts fit the constants to them. Outside our DFT code they also relax the atoms, and they correct VASP's stress for its cutoff."}, "notes": ["VASP strained the relaxed crystal, in BEEF-vdW."], "structure": {"cell": {"a": 3.077, "c": 18.646}, "sites": [["Ti", "2a", 0, 0, 0], ["Ti", "4f", "1/3", "2/3", 0.1272], ["Al", "2b", 0, 0, 0.25], ["C", "4f", "1/3", "2/3", 0.5694]], "relaxed_in": "BEEF-vdW", "starting_structure": "a calculated one from the Materials Project"}, "values": {"bulk_modulus_in_GPa": 159, "shear_modulus_in_GPa": 129, "Young's_modulus_in_GPa": 304}, "notes_on_the_results": {"notes": ["Elastic constants in GPa (atoms relaxed under strains of about 2%, x along a and y in the plane of a and b): C₁₁ = 354, C₁₂ = 75.8, C₁₃ = 70.2, C₃₃ = 297, C₄₄ = 121.", "A polycrystal, by Hill's mean: bulk modulus 159 GPa, shear modulus 129 GPa, Young's modulus 304 GPa, Poisson's ratio 0.18."]}, "run_times": {"this_calculation": ["The learned potential PET-OMat, finite-difference Hessian to precondition DFT's relaxation, 4 runs (12 atoms): 5 to 6 s each on 4 vCPUs (AMD EPYC), summing to 21 s.", "VASP, BEEF-vdW relaxation in a fixed cell for the elastic constants, 4 runs (12 atoms, 1,444 k-points): from 10 min (2 steps) to 42 min (3 steps) on 16 vCPUs (AMD EPYC), summing to 1.7 h.", "Together these used 28 vCPU-hours."]}}